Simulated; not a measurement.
{"formula": "Ba2BS6", "space_group": "P2_1/c", "property": "relaxed structure and formation energy", "method": {"name": "r²SCAN+rVV10", "program": "dft", "known_error": "On compounds with a large volume per atom in our tests, it missed measured formation enthalpies by 0.06 eV per atom and volumes by 1.7% on average. Its competing phases and elements may have used any of our builds. Put on one zero, their energies agreed within 0.13 meV per atom in nine of ten, but about one magnetic run in fifty ended in another state."}, "notes": ["A learned potential took the relaxation's first steps, and DFT finished it. No distortion of lower symmetry was looked for, except any that an order of spins or orbitals brings, so the crystal may be unstable against one.", "The hull is built from a list of measured and predicted phases of these elements, in the same method. Most of those were relaxed by a learned potential and then loosely by DFT, which in a few left the potential's cell as it was.", "A label such as Ba1 counts that element's sites, in the structure's order.", "The formation energy is relative to bcc Ba, α-rhombohedral B and orthorhombic S₈.", "Our list of phases has no other structure of this formula, so none was compared.", "The gap in r²SCAN+rVV10 is typically 20 to 30% too narrow, by our tests."], "structure": {"cell": {"a": 9.151, "b": 13.025, "c": 16.758, "beta": 115.18}, "sites": [["Ba", "4e", 0.0018, 0.2134, 0.2229], ["Ba", "4e", 0.1779, 0.0285, 0.6255], ["Ba", "4e", 0.3285, 0.5272, 0.6587], ["Ba", "4e", 0.4644, 0.2504, 0.5105], ["B", "4e", 0.2151, 0.0163, 0.4182], ["B", "4e", 0.4016, 0.2489, 0.7422], ["S", "4e", 0.0405, 0.5576, 0.7135], ["S", "4e", 0.0971, 0.0991, 0.9157], ["S", "4e", 0.1064, 0.1303, 0.4251], ["S", "4e", 0.1913, 0.6102, 0.9521], ["S", "4e", 0.2159, 0.64, 0.4791], ["S", "4e", 0.2564, 0.2172, 0.1326], ["S", "4e", 0.2929, 0.0023, 0.9592], ["S", "4e", 0.344, 0.62, 0.2975], ["S", "4e", 0.3499, 0.1621, 0.8101], ["S", "4e", 0.359, 0.0553, 0.3741], ["S", "4e", 0.3875, 0.7085, 0.2057], ["S", "4e", 0.4793, 0.5718, 0.8591]], "relaxed_in": "r²SCAN+rVV10", "before_relaxation": {"source": "a measured one from the Crystallography Open Database", "space_group": "P2_1/c", "cell": {"a": 9.191, "b": 13.066, "c": 16.769, "beta": 115.14}, "sites": [["Ba", "4e", 0.0018, 0.2125, 0.2233], ["Ba", "4e", 0.1785, 0.0286, 0.6254], ["Ba", "4e", 0.3295, 0.527, 0.6581], ["Ba", "4e", 0.4662, 0.2491, 0.5108], ["B", "4e", 0.2145, 0.0161, 0.4161], ["B", "4e", 0.403, 0.2493, 0.7431], ["S", "4e", 0.0409, 0.5593, 0.7111], ["S", "4e", 0.0989, 0.0993, 0.9179], ["S", "4e", 0.1074, 0.1293, 0.4256], ["S", "4e", 0.1897, 0.6108, 0.95], ["S", "4e", 0.2157, 0.6382, 0.4782], ["S", "4e", 0.2586, 0.2166, 0.1334], ["S", "4e", 0.2935, 0.0033, 0.9583], ["S", "4e", 0.3433, 0.6213, 0.2965], ["S", "4e", 0.3493, 0.1627, 0.8103], ["S", "4e", 0.3599, 0.0548, 0.3738], ["S", "4e", 0.3876, 0.709, 0.2044], ["S", "4e", 0.4785, 0.5724, 0.858]]}}, "values": {"formation_energy_eV_per_atom": -1.325, "energy_above_hull_meV_per_atom": 6, "cohesive_energy_eV_per_atom": 4.57, "band_gap_eV": 2.46, "gap_is_direct": false, "least_direct_gap_eV": 2.47, "density_g_per_cm3": 3.51, "volume_Å3_per_atom": 25.11, "magnetic_order": "none", "dimensions_of_bonding": 3, "is_polar": false, "nearest_neighbours_Å": {"B–S": 1.79, "S–S": 2.05, "Ba–S": 3.08}, "neighbours": {"Ba1": "10 S at 3.25 to 3.84 Å [2 more S at 4.18 to 4.21 Å]", "Ba2": "10 S at 3.09 to 4.00 Å [1 more S at 4.37 Å]", "Ba3 and Ba4": "10 S at 3.08 to 3.67 Å [more S from 3.87 Å]", "B1 and B2": "3 S at 1.79 to 1.83 Å", "S1": "1 S at 2.06 Å and 4 Ba (3 at 3.16 to 3.56 and 1 at 4.00 Å)", "S2 and S7": "2 S at 2.05 to 2.06 Å (105 to 108° apart) and 2 Ba at 3.24 to 3.67 Å", "S3, S4, S6 and S9": "1 B at 1.79 to 1.82 Å and 4 Ba at 3.14 to 3.55 Å", "S5 and S12": "1 S at 2.06 Å and 3 Ba at 3.08 to 3.26 Å", "S8": "1 S at 2.09 Å and 4 Ba at 3.26 to 3.39 Å", "S10": "1 B at 1.83 Å, 1 S at 2.06 Å (B–S–S 110°) and 3 Ba (1 at 3.28, 1 at 3.66 and 1 at 3.78 Å)", "S11": "1 B at 1.83 Å, 1 S at 2.09 Å (B–S–S 108°) and 2 Ba at 3.52 and 3.58 Å"}, "shortest_distances_of_other_pairs_Å": {"Ba–B": 3.4}, "lowest_mixture_of_other_formulas": [{"formula": "BaS3", "space_group": "P-42_1m", "share_of_atoms": 0.429, "formation_energy_eV_per_atom": -1.321, "structure_is_from": "the Materials Project"}, {"formula": "Ba7B4S13", "space_group": "C2/c", "share_of_atoms": 0.286, "formation_energy_eV_per_atom": -1.761, "structure_is_from": "the Materials Project"}, {"formula": "BaB2S6", "space_group": "Cmce", "share_of_atoms": 0.286, "formation_energy_eV_per_atom": -0.917, "structure_is_by_analogy": true}], "energy_above_that_mixture_meV_per_atom": 6}, "measured": ["Measured at an unlisted temperature: a = 9.191 Å, b = 13.066 Å, c = 16.769 Å and β = 115.14° (Li et al., Chemical Communications, 2019; COD 7124498). The relaxed volume is 0.8% smaller. In the measured cell, the relaxed fractional coordinates put every atom within 0.05 Å of its measured place.", "Measured: volume 25.32 Å³/atom (296 K, diffraction)."], "notes_on_the_results": {"notes": ["Its formula gives only the ratio of its atoms. Judged by their distances, some form S4 groups.", "Through its 10 S, each Ba shares faces with 3 to 5 Ba, edges with 0 to 2 Ba and 1 to 3 B, and corners with 8 to 10 Ba and 1 to 3 B. Through its 3 S, B1 shares edges with 4 Ba, and corners with 3 Ba. Through its 3 S, B2 shares edges with 3 Ba, and corners with 4 Ba.", "The relaxed crystal is itself among the listed phases, and the Materials Project or the COD lists a sample in its space group.", "No moments survive from a start with parallel spins.", "The band gap is indirect, from a point near k = (0.33, 0.11, 0) to Γ. At their nearest, the two edges' k-points lie 0.26 Å⁻¹ apart. The least direct gap lies at a point near k = (0.23, 0, 0.11). Here k is in the reciprocal axes of the conventional cell."]}, "run_times": {"relaxation_and_ground_state": ["The learned potential PET-MAD, first guess at the structure, which DFT may not use (72 atoms): 19 s on 4 vCPUs (Intel Xeon).", "r²SCAN+rVV10 single point (72 atoms, 6 k-points, spin-polarised): 4 s on one H100 GPU.", "r²SCAN+rVV10 single point (72 atoms, 24 k-points): 28 s on 16 vCPUs (AMD EPYC).", "r²SCAN+rVV10 relaxation (72 atoms, 6 k-points, 8 steps): 33 s on 16 vCPUs (AMD EPYC).", "r²SCAN+rVV10 single point with band energies (72 atoms, 6 k-points, bands at 48 k-points): 1.9 min on 16 vCPUs (AMD EPYC).", "r²SCAN+rVV10 single point with band energies (72 atoms, 6 k-points, bands at 40 k-points): 5 s on one H100 GPU.", "Together these used 48 vCPU-minutes and 8 s of an H100."]}}